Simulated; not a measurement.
{"formula": "ScZr7", "space_group": "Fm-3m", "property": "electric field gradients and quadrupole couplings", "method": {"name": "r²SCAN", "program": "dft", "known_error": "In our tests on 74 crystals, 83 quadrupole couplings of various elements lay typically 10% from the measured ones, and within 25% four times in five, though small ones can be far off."}, "notes": ["The gradients are for atoms at rest. Vzz is the tensor's principal value of largest size. A coupling is the size of eQVzz/h, for the isotope's tabulated quadrupole moment Q (Stone, IAEA, INDC(NDS)-0833, 2021). A site's number counts its element's sites in the structure's order."], "caution": "Some of these results are doubtful; see the notes after them.", "values": {"sites": {"Sc": {"Vzz_1e21_V_per_m2": 0.0}, "Zr1": {"Vzz_1e21_V_per_m2": 0.0}, "Zr2": {"Vzz_1e21_V_per_m2": 1.74, "asymmetry": 0.94, "Vzz_axis": "along ⟨110⟩ (towards a neighbouring Sc)", "isotope": "91Zr", "quadrupole_coupling_size_MHz": 7.42, "highest_NQR_line_MHz": 1.98}}}, "structure": {"cell": {"a": 9.078}, "sites": [["Sc", "4a", 0, 0, 0], ["Zr", "4b", 0.5, 0.5, 0.5], ["Zr", "24d", 0, 0.25, 0.25]], "relaxed_in": "r²SCAN", "starting_structure": "a calculated one from the Alexandria database"}, "ground_state": {"method": "r²SCAN", "program": "dft", "energy_above_hull_meV_per_atom": 88, "magnetic_order": "none"}, "notes_on_the_results": {"notes": ["Where the asymmetry is near 1, Vzz's sign and axis say little.", "The remaining notes are on the crystal's structure and ground state.", "Another structure of this formula, one from Alexandria in space group Immm, lies 62 meV per atom below the crystal."]}, "run_times": {"this_property": ["r²SCAN single point with electric field gradients, 2 runs (8 atoms): 14 s (1,024 k-points) and 23 s (13×13×13 k-mesh) on 4 vCPUs (Intel Xeon)."]}}